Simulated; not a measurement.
{"formula": "RhPdZnAl", "space_group": "P4mm", "property": "electric field gradients and quadrupole couplings", "method": {"name": "r²SCAN", "program": "our DFT code", "known_error": "In our tests on 74 crystals, 83 quadrupole couplings of various elements lay typically 10% from the measured ones, and within 25% four times in five, though small ones can be far off."}, "notes": ["The gradients are for atoms at rest. Vzz is the tensor's principal value of largest size. A coupling is the size of eQVzz/h, for the isotope's tabulated quadrupole moment Q (Stone, IAEA, INDC(NDS)-0833, 2021).", "The gradient at Pd is what is left of large parts that cancel. In our repeats of gradients over 0.3 × 10²¹ V/m² that passed our other checks, our DFT code's and VASP's sizes differed by over a quarter at 3 of 36 sites of Pd and 12 of 55 of Pt."], "caution": "Some of these results are doubtful; see the notes after them.", "structure": {"cell": {"a": 3.022, "c": 5.955}, "sites": [["Rh", "1a", 0, 0, 0], ["Pd", "1a", 0, 0, 0.4887], ["Zn", "1b", 0.5, 0.5, 0.7481], ["Al", "1b", 0.5, 0.5, 0.2322]], "relaxed_in": "r²SCAN", "starting_structure": "a calculated one from the Alexandria database"}, "values": {"sites": {"Rh": {"Vzz_1e21_V_per_m2": 0.95, "asymmetry": 0.0}, "Pd": {"Vzz_1e21_V_per_m2": -2.51, "asymmetry": 0.0, "isotope": "105Pd", "quadrupole_coupling_size_MHz": 40.0, "highest_NQR_line_MHz": 12.0}, "Zn": {"Vzz_1e21_V_per_m2": 0.35, "asymmetry": 0.0, "isotope": "67Zn", "quadrupole_coupling_size_MHz": 1.02, "highest_NQR_line_MHz": 0.307}, "Al": {"Vzz_1e21_V_per_m2": 0.31, "asymmetry": 0.0, "Vzz_axis": "along c", "isotope": "27Al", "quadrupole_coupling_size_MHz": 1.09, "highest_NQR_line_MHz": 0.327}}}, "ground_state": {"method": "r²SCAN", "program": "our DFT code", "energy_above_hull_meV_per_atom": 54, "magnetic_order": "none"}, "notes_on_the_results": {"notes": ["By Löwdin's projections, Al's p orbital along the axis of Vzz holds 0.86 electrons, and the two across it 0.75 each on average. These counts move charge from anions to cations, so they compare only between sites with like neighbours, and to about 0.03 electron. In our tests an imbalance of under 0.2 electron followed the gradient poorly.", "At Rh, Pd and Zn, a coarser mesh of k-points may change the gradient by up to a quarter, or by 0.04 × 10²¹ V/m² where it is small."]}, "run_times": {"this_property": ["Our DFT code, r²SCAN single point with electric field gradients (4 atoms, 17,576 k-points): 21 s on 16 vCPUs (AMD EPYC).", "Our DFT code, r²SCAN single point with electric field gradients (4 atoms, 7,056 k-points): 36 s on 4 vCPUs (AMD EPYC).", "Our DFT code, r²SCAN single point (4 atoms, 3,872 k-points): 28 s on 4 vCPUs (AMD EPYC).", "Together these used 9.9 vCPU-minutes."]}}